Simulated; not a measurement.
{"formula": "Gd4TiO4Se4", "space_group": "C2/m", "property": "Bader charges", "method": {"name": "r²SCAN, with Bader's analysis of the density", "program": "our DFT code", "known_error": "In our tests on over 100 crystals, our DFT code's and VASP's mean charges of an element differed by 0.01 e in the median, and by about 0.3 e at most, in perchlorates, where our DFT code's match a calculation with all the electrons."}, "notes": ["Sites are numbered by element in the order of the structure's list, and are given only where an element's atoms differ by 0.05 e or more.", "A Bader charge is not an oxidation state: in a salt it's usually smaller, and in an alloy it also counts how the atoms share the space.", "Our own script averages the atoms' charges, and gives any maximum of the density on a bond between two like atoms of a non-metal or metalloid to those atoms.", "The remaining notes are on the crystal's structure and ground state.", "r²SCAN can choose the wrong magnetic order, or give one to a crystal that really has none."], "caution": "The crystal's structure or ground state is in some doubt; see the notes after the results.", "values": {"mean_charges_e": {"Gd": 2.04, "Ti": 1.98, "O": -1.34, "Se": -1.2}, "charges_of_unlike_sites_e": {"Se1": -1.3, "Se2": -1.09}, "mean_basin_volumes_Å3": {"Gd": 15.7, "Ti": 8.7, "O": 12.2, "Se": 34.0}}, "structure": {"cell": {"a": 15.881, "b": 3.761, "c": 9.699, "beta": 117.85}, "sites": [["Gd", "4i", 0.2233, 0, 0.3258], ["Gd", "4i", 0.475, 0, 0.6689], ["Ti", "2a", 0, 0, 0], ["O", "4i", 0.0517, 0, 0.2204], ["O", "4i", 0.3172, 0, 0.5901], ["Se", "4i", 0.116, 0, 0.6322], ["Se", "4i", 0.3793, 0, 0.984]], "relaxed_in": "r²SCAN", "starting_structure": "a measured one from the Crystallography Open Database"}, "ground_state": {"method": "r²SCAN", "program": "our DFT code", "energy_above_hull_meV_per_atom": 0, "magnetic_order": "antiferromagnetic", "kind_of_order_is_decided_in_this_method": false}, "notes_on_the_results": {"notes": ["The remaining notes are on the crystal's structure and ground state.", "The magnetic order is undecided, since the lowest states are too close to rank with confidence.", "At its size, the gap in r²SCAN is typically 20 to 40% too narrow, by our tests, and can be under half the real one."]}, "run_times": {"this_property": ["Our DFT code, r²SCAN single point with Bader charges (26 atoms, 96 k-points, spin-polarised): 1.8 min on 16 vCPUs (AMD EPYC)."]}}